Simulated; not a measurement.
{"formula": "NaLuSe2", "space_group": "R-3m", "property": "orbital make-up of the electronic states", "method": {"name": "r²SCAN+rVV10, with Löwdin's projections of the states", "program": "our DFT code", "known_error": "In our tests on 61 crystals, our DFT code and VASP agreed within 0.05 eV on a centre and 1 point on a share nine times in ten, but another choice of orbitals often changes a share by 10 to 60% of itself, and typically moves a centre by 0.1 eV, or by 0.3 for an early metal's d and 0.7 for a metal's p."}, "notes": ["Our DFT code projects the states on free atoms' orbitals, made orthogonal by Löwdin's method, and our own script averages over energy, so counts and shares are approximate.", "A shell's centre is the mean energy of the middle 80% of its filled states, over all its element's atoms, and its marks are the means around their 10% and 90% points. Its count includes its share of the bonds, so a formally empty shell has one too.", "Energies are from the valence-band top, and states are counted down to −12 eV, or −17 for Lu 5d and Se 4p. A shell may have gaps between its marks, so its centre is a mean and needn't be a level. Weight in a distant band can pull a mark far out, and the centre too.", "The shares of the highest filled and the lowest empty state are means over any states that are degenerate with them. Those within 0.3 eV can differ, since a flatter band nearby can outweigh that state.", "The rest of the states lies in shells that aren't named, such as most elements' outer s, or in no orbital, as between the atoms. Most metals' empty p shells aren't projected on, so their neighbours' counts and shares take in part of that weight.", "The d shell of Lu is wide enough to take in part of the neighbours' states, so its weight in the filled states can be too high.", "r²SCAN puts Lu's filled 4f levels too high, so their centre is too shallow.", "These states are calculated without spin–orbit coupling, which would split Lu 4f and Se 4p.", "The remaining notes are on the crystal's structure and ground state.", "The gap in r²SCAN+rVV10 is typically 20 to 30% too narrow, by our tests."], "structure": {"cell": {"a": 4.028, "c": 20.588}, "sites": [["Na", "3a", 0, 0, 0], ["Lu", "3b", 0, 0, 0.5], ["Se", "6c", 0, 0, 0.2429]], "relaxed_in": "r²SCAN+rVV10", "starting_structure": "a calculated one, made by putting other elements into a structure from the Materials Project or the Crystallography Open Database and relaxing it with the learned potential PET-OMat"}, "values": {"filled_shells": {"Lu 5d": {"electrons_per_atom": 1.9, "centre_eV": null, "lower_mark_eV": null, "upper_mark_eV": -1.4}, "Lu 4f": {"electrons_per_atom": 14.0, "centre_eV": -4.21, "lower_mark_eV": -4.3, "upper_mark_eV": -4.2}, "Se 4p": {"electrons_per_atom": 4.9, "centre_eV": -1.93, "lower_mark_eV": -3.4, "upper_mark_eV": -0.8}}, "shares_within_0.3_eV_of_the_valence_band_top_percent": {"Se 4p": 95, "Lu 5d": 2, "Lu 4f": 1, "the rest": 1}, "shares_within_0.3_eV_of_the_conduction_band_bottom_percent": {"Lu 5d": 79, "Se 4p": 9, "the rest": 12}, "shares_of_the_highest_filled_state_percent": {"Se 4p": 98, "Lu 4f": 1, "the rest": 1}, "shares_of_the_lowest_empty_state_percent": {"Lu 5d": 81, "Se 4p": 8, "the rest": 11}}, "ground_state": {"method": "r²SCAN+rVV10", "program": "our DFT code", "energy_above_hull_meV_per_atom": 0, "magnetic_order": "none"}, "notes_on_the_results": {"notes": ["Part of Lu 5d lies far down, among the s bands, which pull its lower mark down to −12.0 eV, and can pull its centre too, which comes out at −3.40 eV, so neither is given as a value."]}, "run_times": {"this_property": ["Our DFT code, r²SCAN+rVV10 single point with density of states (4 atoms, 7×7×7 k-mesh, 16×16×16 k-mesh for the density of states): 15 s on 16 vCPUs (Intel Xeon)."]}}